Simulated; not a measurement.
{"formula": "Rb2LaAcSe4", "space_group": "P2/m", "property": "electric field gradients and quadrupole couplings", "method": {"name": "r²SCAN+rVV10", "program": "dft", "known_error": "In our tests on 74 crystals, 83 quadrupole couplings of various elements lay typically 10% from the measured ones, and within 25% four times in five, though small ones can be far off."}, "notes": ["The gradients are for atoms at rest. Vzz is the tensor's principal value of largest size. A coupling is the size of eQVzz/h, for the isotope's tabulated quadrupole moment Q (Stone, IAEA, INDC(NDS)-0833, 2021). A site's number counts its element's sites in the structure's order.", "We haven't compared a gradient at Ac with measurement, so the known error doesn't cover it.", "The values leave out spin–orbit coupling.", "The remaining notes are on the crystal's structure and ground state.", "The gap in r²SCAN+rVV10 is typically 20 to 30% too narrow, by our tests.", "With spin–orbit coupling a gap in r²SCAN+rVV10 is usually too narrow, so it needn't be nearer the real one than the gap without."], "values": {"sites": {"Rb1": {"Vzz_1e21_V_per_m2": -3.45, "asymmetry": 0.15, "isotope": "87Rb", "quadrupole_coupling_size_MHz": 11.2, "highest_NQR_line_MHz": 5.6}, "Rb2": {"Vzz_1e21_V_per_m2": -2.99, "asymmetry": 0.16, "isotope": "87Rb", "quadrupole_coupling_size_MHz": 9.64, "highest_NQR_line_MHz": 4.84}, "La": {"Vzz_1e21_V_per_m2": 4.15, "asymmetry": 0.16, "Vzz_axis": "at 65° to its shortest bond (to Se)", "isotope": "139La", "quadrupole_coupling_size_MHz": 20.7, "highest_NQR_line_MHz": 4.42}, "Ac": {"Vzz_1e21_V_per_m2": 11.5, "asymmetry": 0.23}, "Se1": {"Vzz_1e21_V_per_m2": -1.38, "asymmetry": 0.14}, "Se2": {"Vzz_1e21_V_per_m2": 1.41, "asymmetry": 0.79}}}, "structure": {"cell": {"a": 7.814, "b": 4.51, "c": 8.315, "beta": 108.24}, "sites": [["Rb", "1a", 0, 0, 0], ["Rb", "1e", 0.5, 0.5, 0], ["La", "1f", 0, 0.5, 0.5], ["Ac", "1g", 0.5, 0, 0.5], ["Se", "2m", 0.2288, 0, 0.706], ["Se", "2n", 0.2567, 0.5, 0.2904]], "relaxed_in": "r²SCAN+rVV10", "starting_structure": "a calculated one from the Alexandria database"}, "ground_state": {"method": "r²SCAN+rVV10", "program": "dft", "energy_above_hull_meV_per_atom": 3, "magnetic_order": "none"}, "run_times": {"this_property": ["r²SCAN+rVV10 single point with electric field gradients (8 atoms, 140 k-points): 47 s on 4 vCPUs (Intel Xeon)."]}}